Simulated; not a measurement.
{"property": "energy of a planar fault", "host": "BAs", "host_structure": "zinc-blende", "fault": "coherent twin boundary on (1 1 1)", "condition": "+3% of normal strain", "series": ["The coherent twin boundary on (1 1 1) in zinc-blende BAs, by normal strain"], "definition": "The energy is the excess over the perfect crystal, for each unit of the fault's area. The twin is a rotated one, which keeps the crystal's polarity. A negative energy means that the faulted crystal lies below the perfect one. The strain lies along the normal, with the plane's lattice held. Every functional's energy is at r²SCAN's constant normal stress, and counts the work done against that, which is most of the strain's effect, so their agreement on it says little.", "method": "r²SCAN, with plane waves and PAW, in a periodic cell of 48 atoms with no vacuum, and two boundaries in its 68 Å. The stacking defines the structure, so none was searched for. The atoms and the cell relaxed along the normal, keeping the threefold symmetry. The plane waves faded out smoothly about a cutoff of 390 eV, with Gaussian smearing of 0.01 eV, and energies are taken to zero width. It was relaxed on 8×8×1 k-points, and its energy is on 14×14×1. The DFT code's search for lower electronic states ran on each final structure, and included magnetic ones. HSE06, PBEsol and LDA repeated it as single points on r²SCAN's structures, at 300, 300 and 300 eV. The structures were scaled by 0.997 for PBEsol and 0.989 for LDA, which brings the pure host to that functional's own volume. HSE06 took the coarser mesh, and its energies add r²SCAN's change from that to the finer one. TASK gave band edges alone. There is no spin–orbit coupling, and no vibration or temperature. Neighbours are listed out to 2.53 Å, or to 1.22 times the nearest one's distance if that is more.", "known_errors": "Against measured intrinsic, I2 and single Shockley faults in 20 semiconductors, the median error was 10% (6 mJ/m²) in r²SCAN, 11% in HSE06, 18% in PBEsol and 29% in LDA. r²SCAN missed by a factor of 1.7 to 4.6 in ZnO, where it was low, and in GaN, InN, BeO, ZnS and ZnSe, where it was high. Other stackings' energies weren't checked. Cells half as long again moved 14 faults' energies by 1.2 mJ/m² (0.5%) on average, and at most by 9 (2.5%). The effect of strain or of carriers hasn't been checked against measurements.", "fault_energy_mJ_per_m2": {"r2SCAN": -1.4, "HSE06": -1.8, "PBEsol": -14.8, "LDA": -16.3}, "agreement": "A method is within 2 of zero, so the sign is unsure. They span 14.9, or 174% of their mean size.", "band_edges": {"about": "These are one-electron levels of the repeated cell, with no exciton. Each shift is from the perfect crystal's edge, aligned by the atoms' potentials midway between faults, and a narrowing over the gap means that the bands overlap. r²SCAN looked for the edges at the crystal's valleys and along lines of the plane's zone, and the other functionals took its best k-points, which are in the cell's first two reciprocal vectors. A share is a level's within 4 Å of a fault's middle, where 25% of the atoms lie. A level that the fault binds weakly or repels depends on the faults' spacing, and on the field that their steps of potential leave between them. A shift away from the gap comes from the repetition, and a lone fault has none. Against 12 measured falls of an exciton's energy at stacking faults, HSE06's narrowing had a median error of 23% (0.03 eV). It was within 15% for six of seven faults in 4H-SiC and 78% too large for the (4,1) fault, and 31 to 52% too small in GaN, ZnO and GaAs. Other boundaries' levels weren't checked. Cells half as long again moved five narrowings by 0.02 eV (14%) on average, and more than doubled 3C-SiC's, which is polar.", "HSE06": {"perfect_gap_eV": 1.767, "narrowing_eV": -0.046, "last_filled_level": {"shift_eV": 0.02, "share_near_a_fault": 0.35, "k_in_the_plane": [0.0, 0.0]}, "first_empty_level": {"shift_eV": 0.065, "share_near_a_fault": 0.15, "k_in_the_plane": [0.4, 0.0]}}, "r2SCAN": {"perfect_gap_eV": 1.311, "narrowing_eV": -0.044, "last_filled_level": {"shift_eV": 0.019, "share_near_a_fault": 0.34, "k_in_the_plane": [0.0, 0.0]}, "first_empty_level": {"shift_eV": 0.063, "share_near_a_fault": 0.15, "k_in_the_plane": [0.4, 0.0]}}, "TASK": {"perfect_gap_eV": 1.533, "narrowing_eV": -0.046, "last_filled_level": {"shift_eV": 0.021, "share_near_a_fault": 0.33, "k_in_the_plane": [0.0, 0.0]}, "first_empty_level": {"shift_eV": 0.067, "share_near_a_fault": 0.15, "k_in_the_plane": [0.4, 0.0]}}, "agreement_on_the_narrowing": "The methods agree on the sign. They span 0.002, or 4% of their mean size."}, "rise_in_an_electron's_potential_energy_across_the_fault_towards_the_cation_face_eV": {"r2SCAN": -0.016, "HSE06": -0.02, "PBEsol": -0.016, "LDA": -0.015}, "at_the_fault_r2SCAN": {"energy_for_each_cell_of_the_plane_meV": -0.9, "area_of_that_cell_ang2": 9.91, "on_the_coarser_mesh_mJ_per_m2": -1.1, "expansion_along_the_normal_ang": 0.015, "layers_by_cubic_or_hexagonal_stacking": "cccccchccccccccccchccccc", "nearest_inequivalent_atoms": [{"element": "As", "height_ang": -4.64, "stacking": "cubic", "neighbours_ang": "3 B at 2.082, 1 B at 2.123", "bader_charge_e": -0.2}, {"element": "B", "height_ang": -3.91, "stacking": "cubic", "neighbours_ang": "3 As at 2.082, 1 As at 2.122", "bader_charge_e": 0.2}, {"element": "As", "height_ang": -1.79, "stacking": "cubic", "neighbours_ang": "3 B at 2.082, 1 B at 2.122", "bader_charge_e": -0.2}, {"element": "B", "height_ang": -1.07, "stacking": "hexagonal", "neighbours_ang": "3 As at 2.082, 1 As at 2.145", "bader_charge_e": 0.19}, {"element": "As", "height_ang": 1.07, "stacking": "hexagonal", "neighbours_ang": "3 B at 2.083, 1 B at 2.145", "bader_charge_e": -0.2}, {"element": "B", "height_ang": 1.8, "stacking": "cubic", "neighbours_ang": "3 As at 2.083, 1 As at 2.120", "bader_charge_e": 0.2}, {"element": "As", "height_ang": 3.92, "stacking": "cubic", "neighbours_ang": "3 B at 2.082, 1 B at 2.120", "bader_charge_e": -0.2}, {"element": "B", "height_ang": 4.64, "stacking": "cubic", "neighbours_ang": "3 As at 2.082, 1 As at 2.123", "bader_charge_e": 0.2}]}, "perfect_crystal_r2SCAN": {"space_group": "F-43m (216)", "unstrained_cell_to_which_the_indices_refer": {"a_ang": 4.785, "b_ang": 4.785, "c_ang": 4.785, "alpha": 90.0, "beta": 90.0, "gamma": 90.0}, "bulk_modulus_at_fixed_shape_and_sites_GPa": 141, "unstrained_gap_eV": 1.38, "stress_xx_yy_zz_GPa_tension_positive": [0.9, 0.9, 9.6], "atoms": [{"element": "As", "neighbours_ang": "3 B at 2.082, 1 B at 2.124", "bader_charge_e": -0.2}, {"element": "B", "neighbours_ang": "3 As at 2.082, 1 As at 2.124", "bader_charge_e": 0.2}]}, "structure_r2SCAN": {"space_group": "P6_3mc (186)", "cell_ang": [[3.383, 0.0, 0.0], [1.692, 2.93, 0.0], [0.0, 0.0, 68.315]], "atoms_ang": ["B 0.000 0.000 -0.014", "As 0.000 0.000 2.110", "B 3.383 1.953 2.831", "As 3.383 1.953 4.955", "B 1.692 0.977 5.676", "As 1.692 0.977 7.800", "B 0.000 0.000 8.521", "As 0.000 0.000 10.645", "B 3.383 1.953 11.366", "As 3.383 1.953 13.490", "B 1.692 0.977 14.211", "As 1.692 0.977 16.333", "B 0.000 0.000 17.054", "As 0.000 0.000 19.198", "B 1.692 0.977 19.923", "As 1.692 0.977 22.042", "B 3.383 1.953 22.763", "As 3.383 1.953 24.887", "B 0.000 0.000 25.608", "As 0.000 0.000 27.732", "B 1.692 0.977 28.453", "As 1.692 0.977 30.577", "B 3.383 1.953 31.298", "As 3.383 1.953 33.422", "B 0.000 0.000 34.144", "As 0.000 0.000 36.267", "B 1.692 0.977 36.989", "As 1.692 0.977 39.113", "B 3.383 1.953 39.834", "As 3.383 1.953 41.958", "B 0.000 0.000 42.679", "As 0.000 0.000 44.803", "B 1.692 0.977 45.524", "As 1.692 0.977 47.648", "B 3.383 1.953 48.369", "As 3.383 1.953 50.491", "B 0.000 0.000 51.211", "As 0.000 0.000 53.356", "B 3.383 1.953 54.081", "As 3.383 1.953 56.200", "B 1.692 0.977 56.921", "As 1.692 0.977 59.045", "B 0.000 0.000 59.766", "As 0.000 0.000 61.890", "B 3.383 1.953 62.611", "As 3.383 1.953 64.735", "B 1.692 0.977 65.456", "As 1.692 0.977 67.580"]}, "run_times": ["r²SCAN relaxation of the perfect crystal, in the DFT code (2 atoms): 7 s on 8 vCPUs (AMD EPYC).", "r²SCAN relaxation of a fault, with single points of it and of the perfect crystal, in the DFT code (48 atoms): 271 s on 16 vCPUs (Intel Xeon).", "HSE06 single points on r²SCAN's structures, in the DFT code (48 atoms): 896 s on 16 vCPUs (Intel Xeon 6975P-C).", "PBEsol search for the perfect crystal's volume, in the DFT code (2 atoms): 7 s on 8 vCPUs (AMD EPYC).", "PBEsol single points on r²SCAN's structures, in the DFT code (48 atoms): 48 s on 16 vCPUs (AMD EPYC).", "LDA search for the perfect crystal's volume, in the DFT code (2 atoms): 5 s on 8 vCPUs (Intel Xeon).", "LDA single points on r²SCAN's structures, in the DFT code (48 atoms): 79 s on 16 vCPUs (AMD EPYC 9755).", "TASK single points on r²SCAN's structures, in the DFT code (48 atoms): 205 s on 16 vCPUs (Intel Xeon)."]}